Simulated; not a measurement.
{"material": "amorphous SiO₂/largely crystalline HfO₂ with an oxide layer of 75% Li and 25% Pr", "family": "dipole layers between amorphous silica and largely crystalline hafnia", "design": {"dopant": "Pr", "codopant": "Li", "share": 75}, "added_cations_1e14_per_cm2": {"Li": 5.44, "Pr": 1.81}, "method": "Learned potentials made this structure. NEP89 quenched the two films, and PET-MAD relaxed them, and then, with every mass set to 25 u, melted the middle of the stack at 5000 K, held it at 3200 K for 4.5 ps, cooled it to 1400 K in 9 ps and then to 100 K, and relaxed it. r²SCAN in our DFT code at 500 eV (PAW, Γ point, dipole correction) then relaxed it for up to 12 steps, towards 0.12 eV/Å. Atoms tagged 0 stayed where the potentials put them, and those tagged 2 moved as one body. The undoped stacks' and crystalline oxides' values were calculated beforehand in our DFT code, with the same PAW files. A threshold shift is the vacuum step of a blank, which is the same stack with a layer of HfO₂, less this stack's. The learned potential is poor for open 4f shells, so it melted La in place of Pr, and only the DFT relaxation tells the two apart. There Pr is trivalent, with its 4f electrons held in the core, so their levels are left out of the gap.", "check_against_measurements": "This method missed its check: for six elements, differences between mean shifts were 0.32 V off, where 0.25 was allowed and predicting no change gives 0.44. That supports a large change's direction, and not its size. The other quantities are unchecked. No measured shift was compared for Li. No measured shift was compared for Pr.", "limits": "There is no silicon channel, gate metal or fixed charge, and the layer was put at the interface by hand. The potentials have no explicit long-range electrostatics. PET-MAD's energies favour large dipoles more than r²SCAN's do, so it probably exaggerates differences between layers. The slab's free faces can set its gap. The melt's height is fixed by an assumed volume for each oxide, which the added thickness mostly repeats.", "note": "This is one small glass. Its step scatters from glass to glass by 0.6 to 1.2 V, depending on the layer, so only the mean of many is a prediction. A state's shares are as our DFT code divides it among the atoms, and another division would give other shares.", "caution": "Some of these results are doubtful; see the notes after them.", "zero_of_the_shifts": "The blank only adds HfO₂ to HfO₂, which should shift nothing, yet its vacuum step lies 0.26 ± 0.05 V from that of the stack with no layer, for an unknown cause. So the zero of these shifts is unsure by about that much, and those from the blank were mostly more negative than the measured ones.", "threshold_shift_of_all_cells_V": {"mean": -0.906, "standard_error": 0.068, "cells": 128, "mean_from_the_stack_with_no_layer": -0.641}, "r2SCAN": {"vacuum_step_hafnia_less_silica_eV": -2.072, "slab_gap_eV": 3.924, "highest_filled_state_shares": {"O": 0.95, "Si": 0.03, "Hf": 0.0, "Pr": 0.0, "Li": 0.02}, "lowest_empty_state_shares": {"O": 0.39, "Si": 0.0, "Hf": 0.61, "Pr": 0.0, "Li": 0.0}, "threshold_shift_V": 0.61, "largest_force_left_eV_per_angstrom": 0.113, "dopants": {"Li": {"effective_coordination_number": 2.72, "oxygen_bond_angstrom": 1.984, "share_of_its_oxygens_on_Si": 0.6, "share_of_its_oxygens_on_Hf": 0.4}, "Pr": {"effective_coordination_number": 4.81, "oxygen_bond_angstrom": 2.395, "share_of_its_oxygens_on_Si": 0.5, "share_of_its_oxygens_on_Hf": 0.5}}, "Si_O_Si_bridges": 42, "oxygens_on_one_Si": 12, "O_O_bonds": 0}, "structure_from_the_learned_potentials": {"cell_angstrom": [10.5, 10.5, 28.0], "elements": "O Si O O O O O O O O O O O Si Si Si O O Si Si O O O O Si Si O Si Si O Si O Si O O O O Si O Si Si O O O Si O O O O O Si O O O O O O O Si O Si O Si O O Si Si Si Si O O O Hf O O Hf Hf O O O O O O O O O O O O Hf O O O Hf O Hf O O O O O O Hf O Hf O O Hf Hf Hf O O Hf O O O Hf Hf O O O O Hf O Hf Hf O Hf O Hf O Hf O O Hf Hf O O O Hf O O O Hf Pr O O Li Li Li O Pr Li Li O Li O O", "tags": "01100111000100001100110111110001100100111000001010010110000111100011001111121122222111212221111211212221112211212222112211212122112221122211121211111111111111", "positions_angstrom": [[9.02, 7.674, 6.14], [8.537, 6.932, 12.007], [3.069, 7.762, 10.945], [6.569, 7.898, 8.75], [5.704, 0.952, 7.791], [2.731, 8.748, 13.459], [7.071, 6.428, 12.506], [2.497, 1.532, 10.063], [7.184, 9.766, 6.202], [5.627, 4.313, 5.574], [6.888, 3.154, 7.458], [1.737, 1.472, 12.596], [9.786, 10.264, 6.099], [10.114, 6.482, 6.478], [3.222, 9.884, 6.42], [6.782, 3.162, 5.83], [9.064, 8.115, 12.94], [2.194, 4.69, 14.331], [4.653, 4.762, 6.839], [9.652, 3.538, 6.114], [5.539, 6.127, 10.397], [0.652, 6.992, 10.442], [3.261, 10.345, 7.972], [5.766, 2.735, 9.834], [5.528, 6.579, 11.978], [1.887, 7.833, 9.829], [1.66, 9.454, 9.738], [8.542, 9.049, 14.151], [9.175, 4.836, 8.736], [6.327, 1.685, 5.34], [5.993, 0.391, 6.267], [7.672, 9.873, 10.582], [3.628, 8.77, 12.134], [0.166, 2.249, 5.973], [3.303, 5.57, 6.415], [9.643, 5.762, 12.15], [5.41, 5.811, 7.805], [2.508, 6.942, 6.832], [5.146, 8.156, 12.245], [5.725, 2.512, 11.447], [7.86, 8.67, 9.513], [2.224, 7.022, 8.424], [3.272, 8.268, 6.339], [9.987, 6.098, 8.07], [8.67, 9.215, 6.63], [1.891, 0.118, 5.798], [8.449, 7.479, 10.465], [4.352, 3.371, 7.676], [6.249, 1.051, 11.81], [10.084, 5.055, 5.667], [0.534, 0.724, 6.502], [10.054, 4.467, 10.036], [1.067, 7.062, 6.12], [9.88, 9.74, 14.713], [6.356, 3.617, 12.364], [8.748, 9.251, 8.252], [8.274, 3.358, 5.258], [9.363, 3.619, 7.697], [5.638, 2.512, 8.264], [4.086, 2.52, 11.834], [7.695, 0.317, 11.94], [4.46, 5.629, 12.714], [0.346, 5.496, 11.064], [4.597, 10.316, 5.7], [0.81, 0.624, 8.131], [6.348, 6.304, 9.005], [3.002, 1.301, 11.627], [2.38, 5.179, 15.798], [2.168, 0.381, 9.021], [7.698, 5.417, 9.0], [7.491, 10.098, 13.433], [1.672, 4.844, 11.622], [0.179, 7.531, 17.609], [7.111, 2.447, 15.133], [7.254, 8.855, 18.99], [2.027, 0.725, 22.309], [2.047, 10.175, 18.548], [0.349, 3.518, 18.93], [3.776, 7.124, 22.741], [3.776, 9.931, 22.682], [7.274, 9.933, 22.689], [7.277, 1.874, 22.74], [3.776, 4.681, 22.687], [7.263, 0.959, 18.829], [7.251, 3.911, 18.956], [1.253, 5.963, 16.706], [9.016, 4.728, 20.733], [2.043, 8.604, 17.109], [9.025, 7.449, 20.925], [9.025, 0.727, 22.312], [5.524, 9.976, 20.728], [4.047, 2.106, 15.042], [0.329, 6.096, 19.035], [5.553, 10.271, 18.581], [5.921, 6.46, 17.644], [2.026, 5.976, 22.314], [9.192, 8.885, 17.246], [5.466, 8.902, 17.0], [9.015, 9.977, 20.727], [0.375, 8.81, 19.138], [7.274, 4.684, 22.695], [5.525, 4.728, 20.732], [5.527, 0.726, 22.313], [9.071, 3.59, 17.042], [5.333, 4.816, 18.62], [3.813, 8.804, 19.064], [3.776, 1.872, 22.739], [0.277, 3.312, 21.213], [0.11, 2.157, 16.984], [1.963, 4.854, 18.659], [2.024, 4.723, 20.731], [7.647, 8.201, 15.21], [3.778, 8.562, 21.21], [2.027, 2.197, 20.922], [5.526, 7.449, 20.928], [2.023, 9.972, 20.726], [3.968, 7.578, 17.361], [9.16, 4.798, 18.615], [0.274, 9.931, 22.679], [0.277, 7.124, 22.739], [3.769, 0.808, 18.668], [2.017, 0.997, 16.841], [0.277, 8.561, 21.209], [3.712, 10.348, 11.654], [7.276, 3.317, 21.216], [8.989, 10.333, 18.628], [7.278, 7.125, 22.742], [3.777, 3.313, 21.213], [0.291, 0.8, 18.659], [7.272, 2.368, 17.088], [0.278, 1.872, 22.738], [9.025, 5.978, 22.316], [5.528, 2.199, 20.927], [3.58, 6.092, 18.686], [7.35, 7.854, 17.119], [5.527, 5.977, 22.317], [9.026, 2.201, 20.925], [0.275, 4.682, 22.684], [5.423, 3.637, 17.005], [3.824, 2.147, 17.005], [3.701, 3.546, 19.066], [2.026, 7.446, 20.924], [8.961, 1.259, 12.119], [7.276, 8.566, 21.213], [5.292, 3.966, 14.343], [0.281, 2.084, 15.039], [2.403, 3.828, 16.842], [5.912, 0.894, 14.904], [2.539, 5.949, 12.987], [0.046, 1.803, 11.522], [3.715, 6.111, 15.926], [1.465, 10.475, 14.556], [1.425, 3.1, 13.815], [3.466, 4.507, 11.341], [8.923, 1.07, 16.939], [8.853, 1.886, 14.124], [5.617, 1.045, 16.938], [8.795, 6.412, 17.498]]}, "structure_after_r2SCAN": {"cell_angstrom": [10.5, 10.5, 28.0], "elements": "O Si O O O O O O O O O O O Si Si Si O O Si Si O O O O Si Si O Si Si O Si O Si O O O O Si O Si Si O O O Si O O O O O Si O O O O O O O Si O Si O Si O O Si Si Si Si O O O Hf O O Hf Hf O O O O O O O O O O O O Hf O O O Hf O Hf O O O O O O Hf O Hf O O Hf Hf Hf O O Hf O O O Hf Hf O O O O Hf O Hf Hf O Hf O Hf O Hf O O Hf Hf O O O Hf O O O Hf Pr O O Li Li Li O Pr Li Li O Li O O", "tags": "01100111000100001100110111110001100100111000001010010110000111100011001111121122222111212221111211212221112211212222112211212122112221122211121211111111111111", "positions_angstrom": [[9.02, 7.674, 6.14], [8.594, 6.962, 11.97], [3.101, 7.78, 10.938], [6.569, 7.898, 8.75], [5.704, 0.952, 7.791], [2.864, 8.838, 13.423], [7.128, 6.497, 12.509], [2.494, 1.566, 10.029], [7.184, 9.766, 6.202], [5.627, 4.313, 5.574], [6.888, 3.154, 7.458], [1.812, 1.485, 12.546], [9.786, 10.264, 6.099], [10.114, 6.482, 6.478], [3.222, 9.884, 6.42], [6.782, 3.162, 5.83], [9.196, 8.159, 12.84], [2.354, 4.728, 14.256], [4.653, 4.762, 6.839], [9.652, 3.538, 6.114], [5.561, 6.121, 10.405], [0.693, 6.98, 10.459], [3.261, 10.345, 7.972], [5.814, 2.73, 9.826], [5.591, 6.629, 11.963], [1.908, 7.836, 9.828], [1.668, 9.46, 9.752], [8.719, 9.098, 14.061], [9.175, 4.836, 8.736], [6.327, 1.685, 5.34], [5.993, 0.391, 6.267], [7.643, 9.875, 10.565], [3.711, 8.822, 12.068], [0.166, 2.249, 5.973], [3.303, 5.57, 6.415], [9.662, 5.76, 12.134], [5.41, 5.811, 7.805], [2.508, 6.942, 6.832], [5.227, 8.218, 12.159], [5.783, 2.548, 11.436], [7.856, 8.674, 9.5], [2.224, 7.022, 8.424], [3.272, 8.268, 6.339], [9.987, 6.098, 8.07], [8.67, 9.215, 6.63], [1.891, 0.118, 5.798], [8.479, 7.484, 10.429], [4.352, 3.371, 7.676], [6.31, 1.101, 11.854], [10.084, 5.055, 5.667], [0.534, 0.724, 6.502], [10.072, 4.467, 10.026], [1.067, 7.062, 6.12], [10.044, 9.809, 14.606], [6.414, 3.688, 12.305], [8.748, 9.251, 8.252], [8.274, 3.358, 5.258], [9.363, 3.619, 7.697], [5.638, 2.512, 8.264], [4.138, 2.553, 11.782], [7.753, 0.346, 11.891], [4.524, 5.705, 12.732], [0.369, 5.482, 11.057], [4.597, 10.316, 5.7], [0.81, 0.624, 8.131], [6.348, 6.304, 9.005], [3.068, 1.334, 11.564], [2.582, 5.225, 15.712], [2.168, 0.381, 9.021], [7.698, 5.417, 9.0], [7.627, 10.14, 13.396], [1.686, 4.818, 11.639], [0.399, 7.591, 17.512], [7.313, 2.554, 15.05], [7.482, 8.915, 18.898], [2.265, 0.791, 22.202], [2.27, 10.226, 18.43], [0.585, 3.584, 18.83], [4.014, 7.19, 22.633], [4.014, 9.996, 22.574], [7.513, 9.998, 22.582], [7.516, 1.94, 22.632], [4.014, 4.747, 22.579], [7.482, 1.021, 18.746], [7.481, 3.977, 18.845], [1.456, 6.003, 16.616], [9.254, 4.794, 20.626], [2.272, 8.648, 17.003], [9.263, 7.515, 20.818], [9.264, 0.793, 22.204], [5.763, 10.042, 20.62], [4.27, 2.162, 14.952], [0.565, 6.167, 18.942], [5.781, 10.333, 18.479], [6.138, 6.526, 17.537], [2.265, 6.041, 22.206], [9.415, 8.951, 17.156], [5.696, 8.972, 16.894], [9.253, 10.042, 20.62], [0.614, 8.869, 19.034], [7.512, 4.749, 22.587], [5.763, 4.793, 20.625], [5.766, 0.792, 22.205], [9.308, 3.67, 16.94], [5.555, 4.882, 18.512], [4.053, 8.854, 18.954], [4.014, 1.938, 22.632], [0.515, 3.378, 21.106], [0.32, 2.233, 16.882], [2.196, 4.921, 18.562], [2.262, 4.789, 20.623], [7.869, 8.206, 15.125], [4.016, 8.627, 21.103], [2.265, 2.263, 20.814], [5.764, 7.514, 20.82], [2.262, 10.038, 20.619], [4.207, 7.638, 17.247], [9.395, 4.863, 18.508], [0.512, 9.997, 22.571], [0.515, 7.19, 22.632], [3.986, 0.86, 18.565], [2.241, 1.035, 16.719], [0.515, 8.626, 21.102], [3.784, 10.386, 11.544], [7.514, 3.383, 21.109], [9.21, 10.407, 18.526], [7.516, 7.191, 22.634], [4.015, 3.378, 21.106], [0.524, 0.859, 18.548], [7.492, 2.447, 16.982], [0.516, 1.938, 22.631], [9.263, 6.044, 22.209], [5.767, 2.265, 20.82], [3.81, 6.154, 18.575], [7.576, 7.912, 17.029], [5.765, 6.042, 22.21], [9.264, 2.266, 20.818], [0.513, 4.748, 22.577], [5.629, 3.723, 16.893], [4.045, 2.199, 16.904], [3.939, 3.609, 18.97], [2.264, 7.512, 20.816], [9.026, 1.289, 11.989], [7.514, 8.632, 21.106], [5.44, 4.086, 14.318], [0.456, 2.186, 14.956], [2.651, 3.889, 16.756], [6.058, 1.036, 14.802], [2.595, 6.03, 12.93], [0.128, 1.761, 11.385], [3.932, 6.142, 15.824], [1.638, 10.571, 14.479], [1.434, 3.248, 13.617], [3.513, 4.53, 11.362], [9.131, 1.146, 16.853], [8.995, 1.9, 14.018], [5.843, 1.121, 16.85], [9.014, 6.479, 17.424]]}, "notes_on_the_results": {"known_limit": "Where our DFT code holds a lanthanide's 4f shell in the core, it uses pslibrary's PAW files with an added f projector. That projector was set by agreement with VASP, so a repeat in VASP isn't wholly independent. "}, "run_times": ["melt and quench of 2 cells with the learned potential PET-MAD, 64 runs (158 atoms): 2,025 to 6,160 s each on 4 vCPUs (AMD EPYC, Intel Xeon).", "r²SCAN relaxation in our DFT code, 128 runs (158 atoms): 114 to 981 s each on 16 vCPUs (AMD EPYC, Intel Xeon).", "HSE06 single point in our DFT code, 4 runs (158 atoms): 711 to 928 s each on 16 vCPUs (Intel Xeon)."]}